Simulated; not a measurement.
{"film": "amorphous Zr₂Al₂O₇", "guest": "K", "charge": "+1", "method": "Plane-wave PAW DFT in our DFT code, at Γ, in fixed periodic cells with one added atom of the guest. Many starts were proposed by a learned potential, and r²SCAN found every structure here, with a cutoff of 330 eV, coarse grids and a held total spin. Energies are single points at those structures, with a free spin and the program's search for lower electronic states, in r²SCAN, r²SCAN+rVV10 and PBEsol at 570 eV, and in HSE06 and DD-PBE0 at 510 eV. (The cutoffs are smooth, and the program's warnings quote their upper ends, 10% higher.) Another method may prefer another site, spin or path than r²SCAN's. DD-PBE0 is PBE0 with 1/ε∞ of exact exchange, here 0.26. A full shell with a wide gap was tested for a magnetic state only in r²SCAN. There is no spin–orbit coupling, and no thermal or zero-point term. A cell's highest filled and lowest empty Kohn–Sham levels are given where they lie at the guest, shifted for its images, which can put them outside the gap.", "cells": "The film is modelled by 6 periodic cells, with no surface, which were chosen from 8 for a low energy and a wide gap. First the learned potential PET-MAD-S 1.6 quenched them from the melt at a median rate of about 60 K/ps, with springs to keep hot anions from pairing. r²SCAN, in an earlier build of our DFT code, then aged each by keeping whichever of over 100 local disturbances lowered it, and r²SCAN+rVV10 relaxed it to zero stress. This record uses 2 of them.", "check_against_measurements": "This film and charge haven't been checked. In the method's main check, which it missed, singly charged ions' barriers in SiO₂ and As₂Se₃ were about a quarter too low. Six looser comparisons were from 56% too low to 31% too high, and four disputed or doubtful measurements were missed by factors of 2 to 9.", "known_errors": "Cells' barriers scatter by a median 21% of their mean. A missed chain leaves a barrier too high, and a missed site too low. Searched twice as hard from another seed, 11 barriers under 2.8 eV moved by a mean of 7% (37% at worst). Higher ones are usually too high: 11 moved by a mean of 12% (39% at worst), mostly downwards. The RPA, at r²SCAN's structures, differed from 113 full shells' barriers by a mean of 4%, and VASP's r²SCAN from 14 barriers by 1%. In cells four times as large, 9 barriers at charge +1 moved by a mean of 1.4%, and 3 other saddles weren't found again. Real films have rarer and deeper traps, and other defects, than a few small cells do.", "film_alone": {"atoms_in_a_cell": {"Al": 20, "O": 70, "Zr": 20}, "density_g_per_cm3": 4.74, "r²SCAN_permittivity_at_Γ_as_a_median_of_three_cells": {"static": 15.85, "optical": 3.91}, "gap_at_Γ_eV": {"r²SCAN": 4.27, "r²SCAN+rVV10": 4.26, "PBEsol": 3.74, "HSE06": 5.4, "DD-PBE0": 6.26}}, "definitions": "A cell's barrier is the highest top on the lowest chain of hops found that takes the guest from its lowest site to a site at least 10 Å away, and counts from the lowest site. The search, in r²SCAN, pulled the guest from the low sites in many directions, ran elastic bands between some of them, converged the saddles that mattered, and relaxed to both sides of each. The other methods were run only at the first site and r²SCAN's one or two highest tops, so they can miss their own highest. It's that atom's own barrier, with no field and no other defect. The charge is the whole cell's, and the barrier has no correction for its images. The film's strain energy is that of its atoms as they stand, with the guest taken away, over the untouched film. Its lasting change compares the last site with the first, each emptied and relaxed. Two of the film's atoms count as bonded up to 0.33 Å over their covalent radii's sum, unless both are Si, Ge, B or P and they share two or more N, O or C neighbours. A bond is listed as broken or made only if their distance also changes by over 0.5 Å, and a metal's contacts with metals, Si or Ge aren't listed.", "this_charge's_mean_energy_over_the_stablest_at_mid-gap_eV": {"r²SCAN": 0.0, "HSE06": 0.0}, "mean_barrier_eV": {"r²SCAN": 3.76, "r²SCAN+rVV10": 3.75, "PBEsol": 3.35, "HSE06": 3.81, "DD-PBE0": 3.83}, "methods_spread_percent_of_r²SCAN's": 13, "methods_agree_on_the_cells'_order": true, "rates": {"about": "log₁₀ of the rate a second of such a move, from each method's mean barrier, with an assumed prefactor of 10¹³ a second, no field, and the film and the charge unchanged. An error of 0.2 eV is 1.5 powers of ten at 400 °C.", "100 °C": {"r²SCAN": -37.8, "r²SCAN+rVV10": -37.6, "PBEsol": -32.2, "HSE06": -38.5, "DD-PBE0": -38.7, "r²SCAN's_slowest_and_fastest_cells": [-43.0, -32.5]}, "400 °C": {"r²SCAN": -15.2, "r²SCAN+rVV10": -15.1, "PBEsol": -12.1, "HSE06": -15.5, "DD-PBE0": -15.7, "r²SCAN's_slowest_and_fastest_cells": [-18.0, -12.2]}}, "by_cell": {"cell 1": {"search": "5 paths that a learned potential proposed, 200 pulls and 12 bands met 109 sites and 31 converged saddles, in 8,916 force calls, of which the last 4,850 gained little or nothing.", "barrier_eV": {"r²SCAN": 3.37, "r²SCAN+rVV10": 3.37, "PBEsol": 2.98, "HSE06": 3.35, "DD-PBE0": 3.37, "r²SCAN in VASP 6.6.1": 3.36, "RPA on r²SCAN's orbitals, at Γ only, with a screening cutoff of 400 eV": 3.49}, "r²SCAN": {"lowest_site": {"film's_bonds_changed": {"broken": {"Zr–O": 5}, "made": {"Zr–O": 5}}, "neighbours_Å": "O 2.44, O 2.52, O 2.53, O 2.62, O 2.63, O 2.66, Al 2.69, O 2.79, O 2.90, O 3.22", "guest's_Bader_charge_e": 0.79, "cell's_moment_μB": 0, "film's_strain_energy_eV": 1.8, "atoms_within_3.6_Å_of_the_guest_xyz": "O -1.03 2.20 0.27; O 0.06 -2.06 -1.45; O 1.30 0.72 2.05; O 2.56 -0.38 -0.42; O -2.58 -0.49 0.14; O 1.26 -1.96 1.29; Al 2.27 -0.58 1.33; O 0.90 1.84 -1.89; O -1.59 0.67 2.33; Al -0.71 -1.06 -2.79; Zr -1.07 2.29 -1.77; Al 2.01 -1.72 -1.82; O -1.55 0.57 -2.77; Zr -2.16 -1.28 2.04; O 1.16 -0.55 -2.99; Zr -2.95 1.56 0.89; O -1.23 -2.95 1.35"}, "highest_top": {"distance_from_the_lowest_site_Å": 5.9, "film's_bonds_changed_since_then": {"broken": {"Al–O": 3, "Zr–O": 5}, "made": {"Al–O": 5, "Zr–O": 4}}, "neighbours_Å": "O 2.25, O 2.32, O 2.46, O 2.52, O 2.59, Zr 2.69, O 2.78, O 2.85, O 3.27", "guest's_Bader_charge_e": 0.75, "cell's_moment_μB": 0, "film's_strain_energy_eV": 2.84, "atoms_within_3.6_Å_of_the_guest_xyz": "O -2.07 0.87 -0.01; O 1.69 -1.12 -1.13; O 1.30 -1.66 1.26; O 0.10 1.64 -1.92; O 1.27 1.37 1.79; Al -2.40 -0.70 0.98; Zr 2.59 0.13 0.70; Al -1.17 2.38 -0.68; O -1.32 0.08 2.45; O -1.54 -2.32 0.63; Zr 0.75 -2.83 -0.52; Al 0.02 1.21 3.02; O -1.70 -0.31 -2.77; Al -2.85 0.44 -1.59; O -3.34 -1.10 -0.61"}, "hops": [{"top_eV": 3.32, "neighbours_at_the_top_Å": "O 2.27, O 2.28, O 2.37, O 2.45, O 2.51, O 2.59, Zr 2.63", "next_site_eV": 1.25, "neighbours_there_Å": "O 2.41, O 2.47, O 2.54, O 2.57, O 2.59, O 2.65, Zr 2.75, Al 2.77, O 2.82, O 2.87, O 2.98", "guest_moves_Å": 5.1, "film's_largest_move_Å": 2.0, "lesser_sites_passed": 5}, {"top_eV": 3.37, "neighbours_at_the_top_Å": "O 2.25, O 2.32, O 2.46, O 2.52, O 2.59, Zr 2.69, O 2.78, O 2.85, O 3.27", "next_site_eV": 1.35, "neighbours_there_Å": "O 2.28, O 2.44, O 2.46, O 2.47, O 2.50, O 2.72, O 2.88, Zr 2.91, O 3.09", "guest_moves_Å": 4.9, "film's_largest_move_Å": 1.1, "lesser_sites_passed": 3}, {"top_eV": 2.78, "neighbours_at_the_top_Å": "O 2.22, O 2.35, O 2.41, O 2.45, Al 2.56, O 2.64, O 2.67, O 3.11", "next_site_eV": 2.45, "neighbours_there_Å": "O 2.35, O 2.37, O 2.37, O 2.41, O 2.45, Al 2.67, Al 2.69, O 2.74, O 2.86", "guest_moves_Å": 2.1, "film's_largest_move_Å": 1.2}, {"top_eV": 2.94, "neighbours_at_the_top_Å": "O 2.31, O 2.36, O 2.43, O 2.50, O 2.70, Zr 2.70, O 2.95, O 3.22, Al 3.40", "next_site_eV": 1.98, "neighbours_there_Å": "O 2.38, O 2.42, O 2.50, O 2.55, Al 2.70, O 2.72, Al 2.72, O 2.73, O 2.74, O 2.84, O 2.90", "guest_moves_Å": 2.1, "film's_largest_move_Å": 1.1, "lesser_sites_passed": 2}, {"top_eV": 3.16, "neighbours_at_the_top_Å": "O 2.36, O 2.41, O 2.43, O 2.48, O 2.49, Al 2.71, O 2.73, O 2.94, O 3.02, O 3.08", "next_site_eV": 1.7, "neighbours_there_Å": "O 2.35, O 2.43, O 2.50, O 2.59, O 2.71, O 2.78, O 3.05, O 3.06, O 3.12", "guest_moves_Å": 0.7, "film's_largest_move_Å": 1.9, "lesser_sites_passed": 1}, {"top_eV": 3.0, "neighbours_at_the_top_Å": "O 2.34, O 2.35, O 2.46, O 2.54, Al 2.57, O 2.70, O 2.71, O 2.85", "next_site_eV": 1.71, "neighbours_there_Å": "O 2.47, O 2.54, O 2.58, O 2.60, O 2.66, O 2.75, O 2.79, Al 2.81, O 2.91, O 2.94, O 3.02", "guest_moves_Å": 3.2, "film's_largest_move_Å": 2.1, "lesser_sites_passed": 3}], "film's_bonds_changed_at_the_end": {"broken": {"Al–O": 9, "Zr–O": 8}, "made": {"Al–O": 6, "Zr–O": 7}}, "lasting_change_in_the_film_eV": 1.51}}, "cell 2": {"search": "8 paths that a learned potential proposed, 178 pulls and 12 bands met 106 sites and 24 converged saddles, in 9,329 force calls, of which the last 4,763 gained little or nothing.", "barrier_eV": {"r²SCAN": 4.15, "r²SCAN+rVV10": 4.13, "PBEsol": 3.73, "HSE06": 4.27, "DD-PBE0": 4.3}, "r²SCAN": {"lowest_site": {"film's_bonds_changed": {"broken": {"Al–O": 10, "Zr–O": 10}, "made": {"Al–O": 8, "Zr–O": 12}}, "neighbours_Å": "O 2.49, O 2.54, O 2.59, O 2.62, O 2.68, O 2.68, O 2.85, O 3.02, O 3.08", "guest's_Bader_charge_e": 0.81, "cell's_moment_μB": 0, "film's_strain_energy_eV": 0.91, "atoms_within_3.6_Å_of_the_guest_xyz": "O -0.39 1.97 1.48; O 1.00 -0.55 -2.27; O -1.95 -0.09 1.70; O -1.48 -1.58 -1.48; O 0.85 -2.54 0.06; O 0.94 2.24 -1.13; O -2.47 0.97 -1.06; Al 1.05 1.51 2.32; O 2.33 1.53 1.15; Al -0.44 -2.85 -1.06; O 2.78 -1.14 0.69; Zr 2.36 -1.72 -1.24; Zr -2.11 2.27 0.69; O 0.86 -0.05 3.11; Al -2.96 -0.70 -1.34; Al -0.95 -0.50 3.15; O -0.20 -2.19 2.66; O 3.32 0.33 -1.29; Zr 1.75 1.31 -2.86"}, "highest_top": {"distance_from_the_lowest_site_Å": 4.5, "film's_bonds_changed_since_then": {"broken": {"Al–O": 7, "Zr–O": 17}, "made": {"Al–O": 11, "Zr–O": 12}}, "neighbours_Å": "O 2.23, O 2.36, O 2.40, O 2.42, O 2.43, Zr 2.62, O 2.71, Al 2.72", "guest's_Bader_charge_e": 0.74, "cell's_moment_μB": 0, "film's_strain_energy_eV": 2.21, "atoms_within_3.6_Å_of_the_guest_xyz": "O -0.64 0.82 -1.97; O 0.37 -2.33 0.07; O 2.08 -0.38 -1.14; O -1.96 1.31 0.56; O 0.62 0.90 2.17; Zr 0.63 -1.24 2.21; O -1.52 -0.82 2.09; Al -0.67 2.07 1.62; Al 1.44 -2.04 -1.28; Al -2.85 -0.34 0.97; O 0.02 3.04 0.32; Zr -1.42 2.59 -1.21; Zr 1.44 1.24 -2.62; O 2.38 2.16 -1.06; Zr -1.33 -0.84 -3.08; O 0.43 -2.09 -2.73; O 2.64 -1.89 1.21"}, "hops": [{"top_eV": 1.81, "neighbours_at_the_top_Å": "O 2.47, O 2.50, O 2.52, O 2.55, O 2.57, O 2.75, O 2.83, O 3.07, O 3.12", "next_site_eV": 1.57, "neighbours_there_Å": "O 2.46, O 2.51, O 2.52, O 2.52, O 2.55, O 2.78, O 2.79, O 3.12", "guest_moves_Å": 0.2, "film's_largest_move_Å": 1.8, "lesser_sites_passed": 1}, {"top_eV": 4.11, "neighbours_at_the_top_Å": "O 2.25, O 2.27, O 2.52, O 2.60, Zr 2.68, O 2.82, O 2.88, O 3.10", "next_site_eV": 0.49, "neighbours_there_Å": "O 2.35, O 2.40, O 2.46, O 2.59, O 2.82, O 2.82, O 2.86, O 3.08", "guest_moves_Å": 3.4, "film's_largest_move_Å": 2.7, "lesser_sites_passed": 5}, {"top_eV": 4.15, "neighbours_at_the_top_Å": "O 2.23, O 2.36, O 2.40, O 2.42, O 2.43, Zr 2.62, O 2.71, Al 2.72", "next_site_eV": 2.56, "neighbours_there_Å": "O 2.30, O 2.44, O 2.44, Al 2.50, O 2.50, O 2.62, O 2.70, O 2.79, O 3.02, O 3.06, O 3.28", "guest_moves_Å": 5.6, "film's_largest_move_Å": 2.1, "lesser_sites_passed": 2}, {"top_eV": 3.89, "neighbours_at_the_top_Å": "O 2.19, O 2.34, O 2.36, O 2.37, O 2.41, Zr 2.73, O 2.93, O 2.99, O 3.09", "next_site_eV": 1.82, "neighbours_there_Å": "O 2.27, O 2.39, O 2.50, O 2.59, O 2.67, O 2.72, O 3.00, O 3.01", "guest_moves_Å": 3.8, "film's_largest_move_Å": 1.2}, {"top_eV": 3.48, "neighbours_at_the_top_Å": "O 2.26, O 2.29, O 2.53, O 2.63, O 2.65, Zr 2.76, O 2.92, O 2.96", "next_site_eV": 1.27, "neighbours_there_Å": "O 2.50, O 2.51, O 2.51, O 2.54, O 2.63, O 2.70, O 2.73, Al 2.76, O 2.84, O 3.08", "guest_moves_Å": 3.6, "film's_largest_move_Å": 1.3, "lesser_sites_passed": 1}, {"top_eV": 3.6, "neighbours_at_the_top_Å": "O 2.28, O 2.34, O 2.35, O 2.46, O 2.54, Al 2.54, Al 2.62, O 2.82, O 3.07", "next_site_eV": 3.47, "neighbours_there_Å": "O 2.27, O 2.31, O 2.47, O 2.48, O 2.53, O 2.54, O 2.66, Zr 2.74, O 2.86", "guest_moves_Å": 2.8, "film's_largest_move_Å": 0.6}], "film's_bonds_changed_at_the_end": {"broken": {"Al–O": 7, "Zr–O": 13}, "made": {"Al–O": 8, "Zr–O": 10}}, "lasting_change_in_the_film_eV": -0.02}}}, "doubts": ["Some of these results are doubtful; see the notes after them."], "notes_on_the_results": {"doubts": ["In cell 1 the guest leaves the film damaged, so a lower way probably exists, which may be a collective one."]}, "run_times": ["further relaxations at one charge, in r²SCAN at the searches' cutoff, in our DFT code, 2 runs (111 atoms): 1,062 to 1,737 s each on 8 vCPUs (AMD EPYC).", "a stretch of the search for hops, in r²SCAN at the searches' cutoff, in our DFT code, 4 runs (111 atoms): 2,522 to 7,167 s each on 16 vCPUs (AMD EPYC, AMD EPYC 9755, Intel Xeon).", "searches for saddles and their ends with a learned potential, and not DFT, 4 runs (111 atoms): 629 to 792 s each on one shared H100.", "saddles from proposed paths, in r²SCAN at the searches' cutoff, in our DFT code, 2 runs (111 atoms): 3,020 to 4,054 s each on 8 vCPUs (Intel Xeon).", "bands that could complete a lower chain, in r²SCAN at the searches' cutoff, in our DFT code (111 atoms): 42 s on one H100.", "single points in r²SCAN, with the search for lower states, in our DFT code, 8 runs (110 to 111 atoms): 184 to 2,060 s each on 8 vCPUs (AMD EPYC, Intel Xeon).", "single points in r²SCAN, then r²SCAN+rVV10, then PBEsol, with the search for lower states, in our DFT code, 6 runs (111 atoms): 95 to 223 s each on 8 vCPUs (AMD EPYC, Intel Xeon).", "single points in HSE06, then DD-PBE0, with the search for lower states, in our DFT code, 3 runs (111 atoms): 183 to 286 s each on 16 vCPUs (Intel Xeon).", "relaxations of the film with the guest taken out, in r²SCAN at the searches' cutoff, in our DFT code, 2 runs (110 atoms): 168 to 353 s each on 4 vCPUs (AMD EPYC, Intel Xeon).", "single point with r²SCAN, then the RPA, in our DFT code, 3 runs (111 atoms): 34 to 51 s each on one H100.", "single points in HSE06, then DD-PBE0, with the search for lower states, in our DFT code, 3 runs (111 atoms): 16 to 27 s each on one H100."]}